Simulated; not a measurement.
{"formula": "Li2FeAlO4", "space_group": "Pc", "property": "band gap", "method": {"name": "HSE06, without phonons or spin–orbit coupling", "program": "dft", "known_error": "In our tests on 44 magnetic insulators of 3d metals, HSE06 missed the measured gap, mostly an edge of absorption, by 0.7 eV on average, and was usually too wide."}, "notes": ["Whether the gap is direct is judged in the zone of the magnetic cell, which is twice as large as the crystal's primitive cell and folds its bands.", "Excitations within a partly filled d shell can absorb light far below this gap.", "The remaining notes are on the crystal's structure and ground state.", "r²SCAN+U can choose the wrong magnetic order, or give one to a crystal that really has none."], "structure": {"cell": {"a": 4.962, "b": 5.396, "c": 8.034, "beta": 128.07}, "sites": [["Li", "2a", 0, 0.1638, 0], ["Li", "2a", 0.2519, 0.3283, 0.7523], ["Fe", "2a", 0.7453, 0.3334, 0.2489], ["Al", "2a", 0.4957, 0.1678, 0.5018], ["O", "2a", 0.1298, 0.1808, 0.4921], ["O", "2a", 0.3876, 0.3171, 0.2716], ["O", "2a", 0.6096, 0.1443, 0.0105], ["O", "2a", 0.8297, 0.3312, 0.7296]], "relaxed_in": "r²SCAN+U (U = 2.5 eV on Fe)", "starting_structure": "a calculated one from the Alexandria database"}, "values": {"band_gap_eV": 4.79, "gap_type": "direct", "least_direct_gap_eV": 4.79, "sizes_of_the_largest_moments_within_atomic_spheres_μB": {"Fe": 3.84, "O": 0.15}}, "ground_state": {"method": "r²SCAN+U", "program": "dft", "energy_above_hull_meV_per_atom": 34, "band_gap_eV": 3.62, "magnetic_order": "antiferromagnetic"}, "run_times": {"this_property": ["HSE06 single point with band energies (32 atoms, 18 k-points, bands at 7 k-points, spin-polarised): 77 s on 16 vCPUs (Intel Xeon)."]}}